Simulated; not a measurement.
{"formula": "La2S6O21", "space_group": "P-1", "property": "refractive index and optical absorption", "method": {"name": "r²SCAN by independent particles, moved to HSE06's gap, without excitons, local fields, phonons or spin–orbit coupling", "program": "dft", "known_error": "In our tests on 54 crystals with direct gaps over 1.2 eV, it missed the refractive index measured below the gap by 3% on average, while Abbe numbers were about a quarter too high, and absorption near the edge was often only half the measured."}, "notes": ["r²SCAN misplaces the f levels of La, so the transitions from or to them are unreliable.", "The onsets share the error of HSE06's gap. In our tests on 19 crystals other than halides to which it gave over 6 eV, HSE06 missed the measured gap, mostly an edge of absorption, by 0.65 eV on average, and was usually too narrow.", "Coordinates of k are in the reciprocal axes of the conventional cell.", "The remaining notes are on the crystal's structure and ground state.", "The gap in r²SCAN is typically 20 to 30% too narrow, by our tests."], "caution": "Some of these results are doubtful; see the notes after them.", "values": {"refractive_index_at_long_wavelengths": 1.59, "electronic_permittivity": 2.53, "refractive_index_at_589_nm": 1.6, "refractive_index_at_589_nm_by_polarisation": {"at 38° from c": 1.6, "at 30° from a": 1.6, "nearly perpendicular to the ac plane": 1.61}, "birefringence_at_long_wavelengths": 0.014, "birefringence_at_589_nm": 0.014, "abbe_number": 81, "onset_of_direct_absorption_at_1_per_μm_eV": 7.35, "onset_above_band_gap_eV": 0.01, "onset_of_direct_absorption_at_10_per_μm_eV": 7.85, "direct_absorption_at_589_nm_per_μm": 0, "efficiency_of_an_ideal_solar_cell_0.5_μm_thick_by_direct_absorption_percent": 0.0}, "structure": {"cell": {"a": 6.745, "b": 10.611, "c": 11.671, "alpha": 91.4, "beta": 97.29, "gamma": 95.63}, "sites": [["La", "2i", 0.1085, 0.0968, 0.2622], ["La", "2i", 0.3224, 0.4115, 0.7239], ["S", "2i", 0.0929, 0.8157, 0.4531], ["S", "2i", 0.146, 0.4452, 0.2331], ["S", "2i", 0.1829, 0.1643, 0.9381], ["S", "2i", 0.1947, 0.6725, 0.9121], ["S", "2i", 0.4215, 0.076, 0.7772], ["S", "2i", 0.4591, 0.7016, 0.542], ["O", "2i", -0.0102, 0.917, 0.1171], ["O", "2i", -0.0068, 0.4997, 0.6998], ["O", "2i", 0.0324, 0.4164, 0.1061], ["O", "2i", 0.0452, 0.81, 0.5701], ["O", "2i", 0.0614, 0.2466, 0.6326], ["O", "2i", 0.1682, 0.9407, 0.4203], ["O", "2i", 0.166, 0.7772, 0.8354], ["O", "2i", 0.2051, 0.1683, 0.0623], ["O", "2i", 0.2077, 0.2883, 0.8886], ["O", "2i", 0.2054, 0.3259, 0.2773], ["O", "2i", 0.2212, 0.7029, 0.0324], ["O", "2i", 0.2389, 0.0105, 0.716], ["O", "2i", 0.2729, 0.7275, 0.4435], ["O", "2i", 0.3173, 0.5326, 0.2162], ["O", "2i", 0.3284, 0.5854, 0.8731], ["O", "2i", 0.3793, 0.0942, 0.9116], ["O", "2i", 0.3679, 0.6214, 0.6235], ["O", "2i", 0.4219, 0.3653, 0.5301], ["O", "2i", 0.4097, -0.0022, 0.2095], ["O", "2i", 0.4481, 0.1765, 0.4115], ["O", "2i", 0.469, 0.2024, 0.7377]], "relaxed_in": "r²SCAN", "starting_structure": "a guess, made by putting other elements into another crystal's structure, and relaxing or resizing it with learned potentials"}, "ground_state": {"method": "r²SCAN", "program": "dft", "energy_above_hull_meV_per_atom": 0, "magnetic_order": "none"}, "notes_on_the_results": {"notes": ["Every transition is moved up by 2.27 eV, which makes the least direct gap 7.33 eV, as in HSE06. That is also its band gap.", "The transition across r²SCAN's least direct gap, at the zone-boundary point k = (0.5, 0, −0.5), is weak: its Kane energy 2|p|²/m is 0.02 eV, as a mean over polarisations. That is summed over the 6 transitions within about 0.03 eV of the lowest. The first transition at that point whose mean Kane energy is 1 eV or more lies 2.46 eV higher.", "Some polarisation reaches 1 per μm at 7.33 eV, and at 7.55 eV all of them do, a spread of 0.21 eV. The first polarisation lies at 40° from b and the last at 48° from c, 28° apart. In between, the strongest absorption falls back to 1.1 per μm, at 7.51 eV.", "Up to 14 eV, the mean ε₂, smoothed by 0.1 eV, has peaks of 0.47 at 8.0 eV, 3.0 at 11.3 eV and 3.2 at 12.6 eV.", "Spin–orbit coupling, which is left out, narrows the band gap by 0.08 eV, and may move the onsets by as much."]}, "run_times": {"this_property": ["HSE06 single point with band energies (58 atoms, 8 k-points, bands at 4 k-points): 31 s on 32 vCPUs (AMD EPYC).", "r²SCAN single point with independent-particle optics (58 atoms, 24 k-points, 12-point k-mesh for the optics, 407 bands, k·p interpolation between the k-points): 53 s on 16 vCPUs (AMD EPYC).", "r²SCAN single point with independent-particle optics (58 atoms, 24 k-points, 1 k-point for the optics, 157 empty bands): 63 s on 16 vCPUs (AMD EPYC).", "Together these used 47 vCPU-minutes."]}}